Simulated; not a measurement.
{"formula": "Al5C3N", "space_group": "P6_3mc", "property": "a calculation that gave no result", "of": {"calculation": "a search for hops in a learned potential", "settings": {"ion": "Al", "by": "vacancy"}}, "method": {"name": "a search for hops in a learned potential, for the crystal as relaxed in r²SCAN", "program": "UPET 0.3.1, and the DFT code"}, "notes": ["The remaining notes are on the crystal's structure and ground state.", "A real form can lie above another if it is made at high pressure or temperature. DFT can also misrank two forms, as r²SCAN puts rutile above anatase, and hcp Co above bcc.", "The gap in r²SCAN is typically 20 to 30% too narrow, by our tests."], "caution": "The crystal's structure or ground state is in some doubt; see the notes after the results.", "structure": {"cell": {"a": 3.289, "c": 21.682}, "sites": [["Al", "2a", 0, 0, 0], ["Al", "2a", 0, 0, 0.1883], ["Al", "2b", "1/3", "2/3", 0.0846], ["Al", "2b", "1/3", "2/3", 0.3028], ["Al", "2b", "1/3", "2/3", 0.8946], ["C", "2a", 0, 0, 0.0985], ["C", "2a", 0, 0, 0.3455], ["C", "2b", "1/3", "2/3", 0.9817], ["N", "2b", "1/3", "2/3", 0.218]], "relaxed_in": "r²SCAN", "starting_structure": "a measured one from the Crystallography Open Database"}, "ground_state": {"method": "r²SCAN", "program": "dft", "energy_above_hull_meV_per_atom": 55, "magnetic_order": "none"}, "notes_on_the_results": {"notes": ["No barrier is given for Al by vacancies in all three directions, since the search in the learned potential failed to reach the saddle of a hop that may decide the barrier, and a second search, in PET-OMat, gave no sound path either. So DFT had no sound path to calculate. The search ran in the learned potential PET-MAD, in a supercell of 126 atoms that repeats every 8.7 Å, with the crystal's lattice held. The vacancy and its saddles were then relaxed again in a cell of 252 atoms (8.7 Å), whose energies are given. The potential has no notion of charge. The vacancy is lowest at Al4. It is 0.34 eV higher at Al5, 2.39 eV higher at Al2, 2.92 eV higher at Al3 and 3.15 eV higher at Al1. Energies are counted from the vacancy's lowest form. The vacancy's lowest hops are one from Al5 to Al5, of 3.29 Å along a, with its saddle at 1.42 eV; one from Al4 to Al4, of 3.29 Å along a, at 1.89 eV; one from Al4 to Al5, of 2.75 Å, at 2.41 eV; one from Al4 to Al2, of 3.13 Å, at 3.45 eV; one from Al5 to Al1, of 2.97 Å, at 3.72 eV. Of 16 candidate hops, 8 were followed to a saddle. Halfway along, and roughly relaxed by the potential in the smaller cell, one hop whose saddle wasn't reached lies at 3.89 eV. The search broke down there, so that is no result. The search was then repeated with PET-OMat as the potential. Halfway along, and roughly relaxed by the potential in the smaller cell, one hop whose saddle wasn't reached lies at 3.71 eV. The search broke down there, so that is no result. Every barrier, place, length and energy here, but the perfect crystal's, comes from structures that the learned potential relaxed and DFT didn't. Fixed settings of the search for hops, unless a run says otherwise: BFGS relaxes the defect's forms to 0.015 eV/Å or for 150 steps, whichever comes first. Each hop is first relaxed halfway along, in up to 5 of the roomiest ways past the atoms in between. Only hops that may bear on a barrier, and a few more, get a band, by one of those ways. Another way gets one only if its middle lies below that band's top, so a lower way can be missed. A band starts with 5 to 9 images between its ends, and has springs of 1 eV/Å² and the improved tangent. FIRE moves it to 0.3 eV/Å or for 25 steps, and then, with its top image climbing and looser limits for the others, to 0.04 eV/Å or for 80 steps. A band that passes a resting place is split there. A top image that hasn't settled is then moved on its own, by BFGS. A hop is given up if its ends relax to other places, if over 0.12 eV/Å is left on its top image, or if an atom jumps over 2.2 Å between images. In a larger cell BFGS relaxes each form and saddle to 0.01 eV/Å or for 110 steps, with a saddle kept from moving along its unstable mode, or along its band if none is found. It counts as lost there if its fastest atom's distance to one of its 4 nearest neighbours changes by over 0.3 Å. Any band still running 120 minutes into the search is stopped, and so is any relaxation at 180 minutes. Fixed settings of the denser bands in PET-MAD: up to 12 hops that still have no saddle, and may decide the easiest path or the barrier that was asked for, get such bands from two starts, and keep the lower. Those have 7 to 35 images between their ends, whatever number the run has set, and springs of 5 eV/Å². FIRE moves them whole for up to 250 steps, and only then do their top images climb, by BFGS. They are given up 220 minutes into the search, and in this potential the search's other two limits on time are 180 minutes longer than usual. In the supercell the potential has 1.41 eV for the saddle that limits its own easiest path, and on the same structures, with no atom moved, a second potential, PET-OMat, has 1.33 eV.", "The remaining notes are on the crystal's structure and ground state.", "Another structure of this formula, one from the Materials Project in space group P6_3/mmc, lies 9 meV per atom below the crystal."]}, "run_times": {"this_calculation": ["The learned potential PET-MAD, relaxations and nudged elastic bands for a vacancy's hops, then single points of the smaller cell in PET-OMat (125 atoms, at least 8 paths, minima and saddles relaxed again with 251 atoms): 12 min on 16 vCPUs (Intel Xeon).", "The learned potential PET-OMat, relaxations and nudged elastic bands for a vacancy's hops, then single points of the smaller cell in PET-MAD (125 atoms, at least 8 paths, minima and saddles relaxed again with 251 atoms): 11 min on 16 vCPUs (Intel Xeon).", "Together these used 6.3 vCPU-hours."]}}